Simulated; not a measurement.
{"formula": "FeCoRhGa", "space_group": "F-43m", "property": "magnetic ground state among collinear orders", "method": {"name": "r²SCAN", "program": "dft", "known_error": "On metals of V to Ni other than oxides and halides in our tests, it told rightly whether a magnet has a net moment or is an antiferromagnet in 82 of 96, made strong magnets' net moments 14% too large on average, and gave moments to 13 of 22 that have no magnetic order. Its competing phases and elements may have used any of our builds. Put on one zero, their energies agreed within 0.13 meV per atom in nine of ten, but about one magnetic run in fifty ended in another state."}, "notes": ["The moments are spins alone, and a site's is that within a sphere whose radius is about 0.4 of its atom's shortest bond.", "The polarisation is averaged over about 0.1 eV.", "Moments that are too large can reverse the polarisation's sign, as they do in iron.", "r²SCAN puts the magnetic metals Cr, Fe and Co too low in energy beside many of their compounds, so one that has been made can seem unstable, most of all where that element is among its competing phases.", "In our tests r²SCAN made most magnetic metals' net moments too large, a few by over half. A weak moment can be several times too large, and even a large one may not be real."], "caution": "Some of these results are doubtful; see the notes after them.", "values": {"magnetic_order": "ferromagnetic", "kind_of_order_is_decided_in_this_method": true, "net_moment_μB_per_formula_unit": 5.0, "magnetisation_T": 1.16, "site_moments_μB": {"Fe": 3.2, "Co": 1.62, "Rh": 0.49, "Ga": -0.05}, "spin_polarisation_at_fermi_level_percent": 93, "list_of_orders": [{"order": "parallel spins", "energy_meV_per_magnetic_atom": 0}, {"order": "spins opposed in 1/4 of the Co–Fe pairs at 2.54 Å, none of the Co–Co pairs at 4.15 Å and 1/4 of the Co–Fe pairs at 4.86 Å", "energy_meV_per_magnetic_atom": 174}, {"order": "spins opposed in 1/4 of the Co–Fe pairs at 2.54 Å, half of the Co–Co pairs at 4.15 Å and 7/12 of the Co–Fe pairs at 4.86 Å", "energy_meV_per_magnetic_atom": 176}]}, "structure": {"cell": {"a": 5.863}, "sites": [["Fe", "4a", 0, 0, 0], ["Co", "4c", 0.25, 0.25, 0.25], ["Rh", "4d", 0.75, 0.75, 0.75], ["Ga", "4b", 0.5, 0.5, 0.5]], "relaxed_in": "r²SCAN", "starting_structure": "a calculated one from the Open Quantum Materials Database"}, "ground_state": {"method": "r²SCAN", "program": "dft", "energy_above_hull_meV_per_atom": 68}, "notes_on_the_results": {"notes": ["By their coarse meshes of k-points, the list's energies can be several meV off.", "This is the lowest state found from 11 collinear starts. The list's distances and energies, per Fe or Co atom, are from rougher runs with fewer k-points, on the structure relaxed from parallel spins. With the two compared states relaxed and with the full k-points, the best other state of short period (spins opposed in 1/4 of the Co–Fe pairs at 2.54 Å, half of Co–Co at 4.15 Å and 3/4 of Co–Fe at 4.86 Å) lies 205 meV per Fe or Co atom higher. An order that turns over less often, as with two layers up and two down, or unevenly, as with one spin in four, lies closer to parallel spins, at +174 meV per Fe or Co atom in the rougher runs, but isn't counted as the best other state. At least one more order whose period is longer than the shortest in its direction lies closer too, and isn't counted either. The list leaves out further states, from +205 up.", "The minority spin has a gap of 0.54 eV, with the Fermi level within 0.05 eV of its lower edge."]}}